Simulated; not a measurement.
{"formula": "Y2O2(O2)", "space_group": "C2/m", "property": "point defect", "of": {"defect": "interstitial H"}, "method": {"name": "HSE06 supercell at one k-point, with the atoms held where r²SCAN left them after a search in PBEsol, and corrected for its size", "program": "VASP 6.6.1, with our DFT code for the band gap and the permittivities, and pydefect 0.10.1 for the correction", "known_error": "This sort of defect wasn't checked systematically, but donors' levels deeper than 0.1 eV were 0.3 eV from measured ones on average, and anion vacancies' 0.5 eV."}, "notes": ["Charges from +1 to −1 were calculated, in a supercell of 66 atoms whose images lie 9.6 Å apart. There, at one mean-value k-point, away from Γ, VASP relaxed twelve defect structures with PBEsol, and then, with r²SCAN, the best at each charge that the defect held. A relaxation stops, often at its first step in the second functional, once it is predicted to gain under 4 meV more in the first or 8 meV in the second, and that gain is counted. One that runs out of steps may have up to 50 meV left. The size correction (after Kumagai and Oba) uses a static permittivity of 10.9 to 12.3 by axis.", "Only its likeliest places were calculated, so a lower one may have been missed. Only the nearest neighbours are listed, so longer bonds may be left out.", "The remaining notes are on the crystal's structure and ground state.", "The gap in r²SCAN is typically 20 to 30% too narrow, by our tests."], "caution": "Some of these results are doubtful; see the notes after them.", "values": {"host_band_gap_eV": 5.74, "stable_charges": [1, -1], "transition_levels": [{"charges": "+1/-1", "above_valence_band_eV": 2.26, "below_conduction_band_eV": 3.49}]}, "structure": {"cell": {"a": 6.697, "b": 3.751, "c": 6.188, "beta": 96.79}, "sites": [["Y", "4i", 0.1875, 0, 0.2294], ["O", "4i", 0.1477, 0, 0.8546], ["O", "4i", 0.4104, 0, 0.559]], "relaxed_in": "r²SCAN", "starting_structure": "a calculated one from the Open Quantum Materials Database"}, "ground_state": {"method": "r²SCAN", "program": "our DFT code", "energy_above_hull_meV_per_atom": 1, "magnetic_order": "none"}, "notes_on_the_results": {"notes": ["VASP then ran HSE06 on four of the defect's structures and on the perfect cell, with the atoms held. Those are the states that were stable in r²SCAN or might become so, and the hybrid hasn't tested any other charge. The valence-band top is the perfect cell's highest level, moved by r²SCAN's step from its k-point to the true top, and the gap of 5.7 eV is HSE06's by our DFT code.", "As the Fermi level rises through the gap, the defect's charge goes from +1 to −1. (+1/−1) lies 2.26 eV above the valence-band top and 3.49 eV below the conduction-band bottom. It takes more than one electron at once (negative U), and there the charge 0 lies 0.23 eV higher.", "Counting from the valence-band top, the study from r²SCAN's energies, in the same gap, has (+1/−1) at 2.21 eV.", "At a charge of +1, it has 1 O at 0.97 Å. At a charge of −1, it has 1 O at 1.02 Å.", "At a charge of −1, HSE06 leaves a force of 0.7 eV/Å, net of any in the perfect cell, on an atom, so that state might gain up to some tenths of an eV by relaxing.", "In r²SCAN the lowest state at a charge of −1 came from the proton's own structure, and lies 1.96 eV below the best from the other starting structures. From +1 to that state the H stays bonded to O, and one O–O bond lengthens from 1.49 to 2.38 Å.", "HSE06 often makes so wide a gap too narrow, by a few tenths of an eV or, in the widest, by over 2 eV, so levels may lie further from one edge or both than is given, and one just inside the true gap may be missed."]}, "run_times": {"this_property": ["Our DFT code, r²SCAN single point (6 atoms, 120 k-points): 5 s on 4 vCPUs (AMD EPYC).", "Our DFT code, HSE06 single point with band energies (6 atoms, 75 k-points, bands at 10 k-points): 27 s on 16 vCPUs (AMD EPYC).", "Our DFT code, r²SCAN single point with band energies (6 atoms, 240 k-points, bands at 4 k-points): 6 s on 4 vCPUs (AMD EPYC).", "Our DFT code, r²SCAN DFPT Γ-point phonons, permittivity and Born charges with their ground state (6 atoms, 120 k-points, further k-points of its own for the field's response): 9 s on 16 vCPUs (AMD EPYC).", "pydefect, finite-size charge corrections, 16 runs: 2 to 3 s each on 4 vCPUs, summing to 39 s.", "Its runs, timed or not, include those on the perfect crystal, and the semilocal search for the defect's structures."]}}